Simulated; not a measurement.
{"formula": "Sr2In2O5", "space_group": "Ima2", "property": "core-level shift in X-ray photoemission", "of": {"line": "Sr 3d", "reference": "strontium, in space group 225"}, "method": {"name": "r²SCAN without spin–orbit coupling, with a core electron taken out of one atom in a supercell of 72 atoms, and the valence electrons relaxed (ΔSCF). Our own script subtracts the reference crystal's result", "program": "VASP 6.6.1, with our DFT code and pydefect 0.10.1 for a charged supercell's images", "known_error": "In our tests on 16 lines of oxides with a gap, 11 shifts were 0.4 to 1.5 eV above the measured ones, by 1.1 on average, and the others, which were Ti's and those of the narrow-gap Bi₂O₂Se, were up to 0.8 below them."}, "notes": ["The hole leaves the supercell charged. The screening part includes a correction of +0.43 eV for its periodic images, with the electrons' permittivity of 3.8 to 4.0 that our DFT code gives in r²SCAN.", "Counted from the valence band's top, as the known error's measurements of such crystals are too, a shift tells as much of that top as of the atom's charge. Counted from the Fermi level, as most spectra are, the line would lie higher by up to that top's real distance from the conduction band. The top is r²SCAN's, whose error differs between kinds of state, so a small shift between two crystals with unlike tops may be the functional's.", "A positive shift is a higher binding energy than the reference's. The initial-state part is from the level's depth in the ground state, and the screening part is positive where the hole is screened less well than in the reference. Satellites, vibrations and surfaces are left out.", "The level's depth is from the crystal's own cell, and the screening part from two runs of the supercell with the same settings, with the hole and without. There the hole's atom is a species of its own, and the others may have softer PAW files.", "The reference was calculated at its measured structure.", "The remaining notes are on the crystal's structure and ground state.", "The gap of an oxide of Zn, Cd, In or tetravalent Sn in r²SCAN is often half the real one."], "values": {"binding_energy_from_the_valence_band_top_eV": 132.02, "binding_energy_shift_eV": -2.18, "initial_state_part_eV": -3.9, "screening_part_eV": 1.71, "counted_from": "the valence band's top", "reference_counted_from": "the Fermi level"}, "structure": {"cell": {"a": 15.862, "b": 6.066, "c": 5.837}, "sites": [["Sr", "8c", 0.107, 0.025, 0], ["In", "4a", 0, 0, 0.4866], ["In", "4b", 0.25, 0.5634, 0.028], ["O", "4b", 0.25, 0.6178, 0.3858], ["O", "8c", 0.0161, 0.7442, 0.2403], ["O", "8c", 0.1385, 0.0782, 0.4436]], "relaxed_in": "r²SCAN", "starting_structure": "a measured one from the Crystallography Open Database"}, "ground_state": {"method": "r²SCAN", "program": "our DFT code", "energy_above_hull_meV_per_atom": 46, "magnetic_order": "none"}, "run_times": {"this_property": ["Our DFT code, r²SCAN DFPT permittivity and Born charges with their ground state (18 atoms, 64 k-points, 64-point k-mesh for the density and further k-points of its own for the field's response): 40 s on 16 vCPUs (AMD EPYC).", "pydefect, image-charge correction: 1 s on 4 vCPUs (AMD EPYC).", "Its runs, timed or not, include those on its reference."]}}